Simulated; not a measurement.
{"formula": "Ni3CrTe4", "space_group": "P-43m", "property": "magnetic moments under pressure", "method": {"name": "r²SCAN, from cells of slightly less and more volume with the shape and atoms relaxed, at 0 K", "program": "dft", "known_error": "In our tests of r²SCAN on three strongly magnetic metals, the net moment's fall with pressure was within 12% of the measured one in two of them, but three times too small in YFe₂, and in 29 crystals whose d ln m/d ln V was 1 or more, another meta-GGA found no magnetic order in half, and typically differed by a factor of two in the rest."}, "notes": ["The values leave out spin–orbit coupling.", "The remaining notes are on the crystal's structure and ground state.", "r²SCAN can give a metal moments that are too large, or that the real one lacks, and can choose the wrong order."], "caution": "The crystal's structure or ground state is in some doubt; see the notes after the results.", "values": {"log_moment_slope_with_log_volume": 1.24, "hydrostatic_bulk_modulus_GPa": 43.8}, "structure": {"cell": {"a": 5.666}, "sites": [["Ni", "3c", 0, 0.5, 0.5], ["Cr", "1b", 0.5, 0.5, 0.5], ["Te", "4e", 0.2369, 0.2369, 0.2369]], "relaxed_in": "r²SCAN", "starting_structure": "a calculated one, made by putting other elements into a structure from the Materials Project or the Crystallography Open Database and relaxing it with the learned potential PET-OMat"}, "ground_state": {"method": "r²SCAN", "program": "dft", "energy_above_hull_meV_per_atom": 100, "magnetic_order": "antiferromagnetic"}, "notes_on_the_results": {"notes": ["With 2% less and more volume (steps of 0.02 in ln V), and the shape and atoms relaxed, in the same magnetic order, the pressure changes by +0.93 and −0.82 GPa, which is a bulk modulus of 43.8 GPa.", "The integral of the spin density's size, which is 0.58 μB per atom, changes by −2.31% when squeezed and by +2.64% when stretched, so d ln m/d ln V is 1.24.", "The remaining notes are on the crystal's structure and ground state.", "In its magnetic order, a distortion strains the crystal by up to 1.2%, which is averaged out in the structure that is given."]}, "run_times": {"this_property": ["r²SCAN relaxation in a fixed cell, 5 runs (16 atoms, 294 k-points, spin-polarised): from 50 s (1 step) to 85 s (3 steps) on 16 vCPUs (AMD EPYC), summing to 5.8 min."]}}